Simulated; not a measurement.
{"formula": "Ca2MgSi2O7", "space_group": "P-42_1m", "property": "the elastic constants, and the bulk, shear and Young's moduli, in HSE06", "method": {"name": "small strains in HSE06, starting from the crystal as relaxed in HSE06", "program": "dft", "run_in": "HSE06", "as_run": ["The DFT code strained the relaxed crystal in HSE06. Its stresses are corrected for a coarse k-mesh by runs of r²SCAN."], "in_general": "The crystal is relaxed in HSE06, with D3 dispersion if its ground state is in HSE06+D3 or has layers, chains or molecules, and strained slightly along each independent direction, in its magnetic order. Each cell's atoms are relaxed on a coarse k-mesh, and r²SCAN's change of stress on a fine one corrects for that, except in magnetic, correlated or nearly gapless insulators. The moduli are Hill's means at 0 K. The DFT code relaxes the crystal and each strained cell's atoms, and gives the stresses. Our own scripts combine them and fit the constants."}, "notes": ["The DFT code strained the relaxed crystal in HSE06. Its stresses are corrected for a coarse k-mesh by runs of r²SCAN."], "structure": {"cell": {"a": 7.834, "c": 5.006}, "sites": [["Ca", "4e", 0.1697, 0.6697, 0.4969], ["Mg", "2a", 0, 0, 0], ["Si", "4e", 0.3594, 0.8594, 0.0688], ["O", "2c", 0, 0.5, 0.8148], ["O", "4e", 0.3576, 0.8576, 0.7496], ["O", "8f", 0.082, 0.1851, 0.7827]], "relaxed_in": "HSE06", "starting_structure": "a calculated one from the Materials Project"}, "values": {"bulk_modulus_in_HSE06_in_GPa": 93, "shear_modulus_in_HSE06_in_GPa": 37, "Young's_modulus_in_HSE06_in_GPa": 97}, "notes_on_the_results": {"notes": ["Elastic constants in GPa (atoms relaxed under strains of about 1%, x along a and y in the plane of a and b): C₁₁ = 152, C₁₂ = 90.7, C₁₃ = 50.4, C₃₃ = 158, C₄₄ = 23.3, C₆₆ = 63.8.", "A polycrystal, by Hill's mean: bulk modulus 93.4 GPa, shear modulus 36.5 GPa, Young's modulus 97.0 GPa, Poisson's ratio 0.33.", "Held at HSE06's lattice and not its own, and with its atoms relaxed, r²SCAN gives a bulk modulus of 93.5 GPa and a shear modulus of 38.8 GPa."]}, "run_times": {"this_calculation": ["r²SCAN relaxation in a fixed cell for the elastic constants, 5 runs (24 atoms, 72 k-points): from 24 s (6 steps) to 94 s (8 steps) on 16 vCPUs, summing to 4.7 min.", "HSE06 relaxation in a fixed cell for the elastic constants, 4 runs (24 atoms, 12 k-points): from 77 s (3 steps) to 2.6 min (6 steps) on 16 vCPUs (AMD EPYC), summing to 8.4 min.", "r²SCAN single point for the elastic constants, 8 runs (24 atoms): from 11 s (12 k-points) to 40 s (72 k-points) on 4 vCPUs (Intel Xeon), summing to 3.1 min.", "Together these used 3.7 vCPU-hours."]}}